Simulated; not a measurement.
{"formula": "Ca3Mg2V3O12", "space_group": "I4_1/acd", "property": "magnetic ground state among collinear orders", "method": {"name": "r²SCAN+U (U = 1 eV on V)", "program": "dft", "known_error": "On oxides and halides with a U in our tests, it told rightly whether a magnet has a net moment or is an antiferromagnet in 158 of 184, missed measured ordered moments by 0.3 μB on average, and gave an order to 10 of 11 that really have none. Its competing phases and elements may have used any of our builds. Put on one zero, their energies agreed within 0.13 meV per atom in nine of ten, but about one magnetic run in fifty ended in another state."}, "notes": ["The moments are spins alone, and a site's is that within a sphere whose radius is about 0.4 of its atom's shortest bond.", "A label such as V1 counts that element's sites, in the structure's order.", "A U can give moments to a compound with one d electron that really has none, as it does the metal SrVO₃, and VO₂, whose ions really pair.", "With a U, an order of the d orbitals can distort a crystal far more than it really does."], "caution": "Some of these results are doubtful; see the notes after them.", "values": {"magnetic_order": "ferromagnetic", "kind_of_order_is_decided_in_this_method": true, "net_moment_μB_per_formula_unit": 1.0, "magnetisation_T": 0.049, "site_moments_μB": {"V1": 0.74}, "list_of_orders": [{"order": "parallel spins", "energy_meV_per_magnetic_atom": 0}, {"order": "spins opposed in 2/3 of the V–V pairs at 3.80 Å, 2/3 at 5.81 Å and none at 6.94 Å", "energy_meV_per_magnetic_atom": 7.7}, {"order": "spins opposed in 2/3 of the V–V pairs at 3.80 Å, 1/3 at 5.81 Å and 1/3 at 6.94 Å", "energy_meV_per_magnetic_atom": 8.1}, {"order": "spins opposed in 1/3 of the V–V pairs at 3.80 Å, 1/4 at 5.81 Å and 1/3 at 6.94 Å", "energy_meV_per_magnetic_atom": 8.3}, {"order": "spins opposed in all of the V–V pairs at 3.80 Å, half at 5.81 Å and 3/8 at 6.94 Å", "energy_meV_per_magnetic_atom": 22}]}, "structure": {"origin_choice": 2, "cell": {"a": 12.381, "c": 12.514}, "sites": [["Ca", "8b", 0, 0.25, 0.125], ["Ca", "16e", 0.1226, 0, 0.25], ["Mg", "16c", 0, 0, 0], ["V", "8a", 0, 0.25, 0.375], ["V", "16e", 0.3733, 0, 0.25], ["O", "32g", 0.0404, 0.0503, 0.6556], ["O", "32g", 0.0543, 0.1544, 0.9698], ["O", "32g", 0.1559, 0.0364, 0.4471]], "relaxed_in": "r²SCAN+U (U = 1 eV on V)", "starting_structure": "a guess, made by putting other elements into another crystal's structure, and relaxing or resizing it with learned potentials"}, "ground_state": {"method": "r²SCAN+U", "program": "dft", "energy_above_hull_meV_per_atom": 0}, "notes_on_the_results": {"notes": ["By their coarse meshes of k-points, the list's energies can be several meV off.", "The crystal's relaxation began in space group Ia-3d with 80 atoms in the primitive cell, and didn't keep that symmetry.", "This is the lowest state found from 27 collinear starts. The list's distances and energies, per magnetic atom, are from rougher runs with fewer k-points, on the structure relaxed from parallel spins. The list leaves out further states, from +11.1 up. The atoms that count as magnetic here are 1/3 of the V.", "The electrons with a U may settle in several states, and this is the lowest that a search found in this cell. The orbitals with a U have less symmetry than the starting structure, and the atoms were free to follow."]}}